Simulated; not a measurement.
{"formula": "C3H7ClN6", "space_group": "C2/m", "property": "effective masses", "method": {"name": "r²SCAN+rVV10 without spin–orbit coupling or phonons, as the bare bands' conductivity masses, averaged over each edge's carriers at 300 K", "program": "The DFT code and BoltzTraP2 26.3.1"}, "notes": ["A carrier's mass is the harmonic mean over directions.", "The distance to the next band is the least at one k-point, among the states within 0.1 eV of the edge.", "Coordinates of k are in the reciprocal axes of the conventional cell.", "The remaining notes are on the crystal's structure and ground state.", "In a crystal of molecules, the gap in r²SCAN+rVV10 was typically 35 to 45% narrower than by G₀W₀ in our tests."], "values": {"electron_mass_mₑ": 3.9, "electron_masses_by_direction_mₑ": {"at 19° from c": 2.6, "at 19° from the normal to the bc plane": 4.6, "along b": 5.5}, "electron_density_of_states_mass_mₑ": 3.7, "effective_density_of_conduction_states_at_300_K_per_cm3": 1.8e+20, "conduction_bottom_at": "zone-boundary point k = (0, 1, 0)", "distance_to_the_next_conduction_band_eV": 0.02, "hole_mass_mₑ": 5.9, "hole_masses_by_direction_mₑ": {"along b": 4.3, "at 3° from [10−1]": 4.6, "at 22° from the normal to the ab plane": 17}, "hole_density_of_states_mass_mₑ": 5.5, "effective_density_of_valence_states_at_300_K_per_cm3": 3.2e+20, "valence_top_at": "Γ", "distance_to_the_next_valence_band_eV": 0.04}, "structure": {"cell": {"a": 12.207, "b": 17.001, "c": 8.387, "beta": 132.18}, "sites": [["C", "8j", 0.0214, 0.193, 0.2282], ["C", "8j", 0.0645, 0.3096, 0.7584], ["C", "8j", 0.1382, 0.3049, 0.263], ["H", "8j", 0.0727, 0.0867, 0.8114], ["H", "8j", 0.0644, 0.406, 0.3036], ["H", "8j", 0.0926, 0.0833, 0.2428], ["H", "8j", 0.1496, 0.4116, 0.7534], ["H", "8j", 0.1956, 0.1856, 0.7366], ["H", "8j", 0.232, 0.3252, 0.763], ["H", "8j", 0.2324, 0.4033, 0.2598], ["N", "8j", 0.0084, 0.1154, 0.207], ["N", "8j", 0.0412, 0.3477, 0.2582], ["N", "8j", 0.0771, 0.2319, 0.7765], ["N", "8j", 0.1308, 0.227, 0.2495], ["N", "8j", 0.1526, 0.352, 0.7537], ["N", "8j", 0.2392, 0.3439, 0.2807], ["Cl", "4i", 0.2612, 0, 0.9224], ["Cl", "4i", 0.3074, 0, 0.4601]], "relaxed_in": "r²SCAN+rVV10", "starting_structure": "a measured one from the Crystallography Open Database"}, "ground_state": {"method": "r²SCAN+rVV10", "program": "dft", "energy_above_hull_meV_per_atom": 16, "magnetic_order": "none"}, "notes_on_the_results": {"on_the_method": {"known_error": "We have no test on crystals of molecules or on bands as narrow as its electrons' and holes', whose masses depend strongly on the functional, and whose real carriers often hop as small polarons."}}, "run_times": {"this_property": ["r²SCAN+rVV10 single point with band energies, 5 runs (68 atoms, 16 k-points): from 20 s (bands at 32 k-points) to 61 s (bands at 320 k-points) on 16 vCPUs, summing to 3.2 min.", "BoltzTraP2, band interpolation and Boltzmann transport (68 atoms, 17 bands, 333 irreducible k-points): 9 s on 4 vCPUs (AMD EPYC).", "Together these used 52 vCPU-minutes."]}}